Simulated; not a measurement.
{"formula": "C16H13BrN2O2", "space_group": "P-1", "property": "Bader charges", "method": {"name": "r²SCAN+rVV10, with Bader's analysis of the density", "program": "our DFT code", "known_error": "In our tests on over 100 crystals, our DFT code's and VASP's mean charges of an element differed by 0.01 e in the median, and by about 0.3 e at most, in perchlorates, where our DFT code's match a calculation with all the electrons."}, "notes": ["Sites are numbered by element in the order of the structure's list, and are given only where an element's atoms differ by 0.05 e or more.", "A Bader charge is not an oxidation state: in a salt it's usually smaller, and in an alloy it also counts how the atoms share the space.", "Our own script averages the atoms' charges, and gives any maximum of the density on a bond between two like atoms of a non-metal or metalloid to those atoms.", "The remaining notes are on the crystal's structure and ground state.", "In a crystal of molecules, the gap in r²SCAN+rVV10 was typically 35 to 45% narrower than by G₀W₀ in our tests."], "structure": {"cell": {"a": 8.406, "b": 9.614, "c": 9.896, "alpha": 68.33, "beta": 67.8, "gamma": 89.41}, "sites": [["C", "2i", 0.0138, 0.2909, 0.1051], ["C", "2i", 0.0502, 0.7504, 0.9876], ["C", "2i", 0.0525, 0.7896, 0.7312], ["C", "2i", 0.1253, 0.8889, 0.1865], ["C", "2i", 0.1792, 0.8753, 0.9178], ["C", "2i", 0.1853, 0.9103, 0.6632], ["C", "2i", 0.189, 0.7611, 0.2864], ["C", "2i", 0.2492, 0.9549, 0.7534], ["C", "2i", 0.2494, 0.9267, 0.0144], ["C", "2i", 0.3293, 0.4558, 0.186], ["C", "2i", 0.3195, 0.5314, 0.6629], ["C", "2i", 0.3252, 0.3871, 0.663], ["C", "2i", 0.4018, 0.8444, 0.029], ["C", "2i", 0.4287, 0.5842, 0.7151], ["C", "2i", 0.457, 0.5069, 0.2363], ["C", "2i", 0.4659, 0.6503, 0.24], ["H", "2i", -0.0033, 0.6854, 0.1147], ["H", "2i", 0.0035, 0.7598, 0.6573], ["H", "2i", -0.0107, 0.8588, 0.2132], ["H", "2i", 0.1166, 0.3865, 0.0487], ["H", "2i", 0.134, 0.9842, 0.2197], ["H", "2i", 0.1967, 0.4444, 0.2725], ["H", "2i", 0.234, 0.6014, 0.6188], ["H", "2i", 0.2442, 0.3436, 0.6196], ["H", "2i", 0.2998, 0.0474, 0.9491], ["H", "2i", 0.3502, 0.3469, 0.177], ["H", "2i", 0.3498, 0.052, 0.6988], ["H", "2i", 0.3388, 0.5378, 0.0708], ["H", "2i", 0.4281, 0.6971, 0.7154], ["O", "2i", 0.1161, 0.68, 0.4256], ["O", "2i", 0.4602, 0.1469, 0.0771], ["N", "2i", 0.3556, 0.751, 0.1873], ["N", "2i", 0.4296, 0.2955, 0.7132], ["Br", "2i", 0.2816, 0.0196, 0.4396]], "relaxed_in": "r²SCAN+rVV10", "starting_structure": "a measured one from the Crystallography Open Database"}, "values": {"mean_charges_e": {"C": 0.26, "H": 0.07, "O": -1.23, "N": -1.3, "Br": -0.06}, "charges_of_unlike_sites_e": {"C1": -0.03, "C2": -0.05, "C3": 0.0, "C4": -0.03, "C5": -0.03, "C6": -0.13, "C7": 1.48, "C8": 0.0, "C9": 0.01, "C10": -0.03, "C11": -0.03, "C12": 0.54, "C13": 1.49, "C14": -0.04, "C15": 0.02, "C16": 0.97, "H1": 0.05, "H2": 0.1, "H3": 0.06, "H4": 0.06, "H5": 0.1, "H6": 0.05, "H7": 0.11, "H8": 0.06, "H9": 0.1, "H10": 0.06, "H11": 0.12, "H12": 0.02, "H13": 0.08}, "mean_basin_volumes_Å3": {"C": 9.5, "H": 6.4, "O": 19.2, "N": 13.6, "Br": 36.2}}, "ground_state": {"method": "r²SCAN+rVV10", "program": "our DFT code", "energy_above_hull_meV_per_atom": 231, "magnetic_order": "none"}, "notes_on_the_results": {"notes": ["The remaining notes are on the crystal's structure and ground state.", "Its volume ends 6% smaller than in the measured structure from which it began. The calculation leaves out thermal and zero-point expansion."]}, "run_times": {"this_property": ["Our DFT code, r²SCAN+rVV10 single point with Bader charges (68 atoms, 64 k-points): 78 s on 16 vCPUs (Intel Xeon)."]}}